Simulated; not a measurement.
{"property": "core-level binding energies and their shifts (XPS)", "surface": "α-cristobalite SiO₂(101) with 2.4 OSiMe₃ and 2.4 OH per nm²", "species": "O3 (ozone), after a reaction on the surface. It has become CH3O3 (with CH3 from the slab, bonded to the surface's Si). Within the adsorbate 1 O–O bond opened and 1 O–O bond formed. Within the slab 1 Si–C bond opened.", "structure_from": "r²SCAN+rVV10 in our DFT code relaxed it, after a search with a learned potential. That search was for the whole adsorbate and met this product on the way, so other products may lie lower, and the barrier to it wasn't calculated. In that functional it lies at -3.06 eV from the clean slab and the free adsorbate.", "series": ["Core levels of the products of the adsorption of oxidants on α-cristobalite SiO₂(101) with 2.4 OSiMe₃ and 2.4 OH per nm², changing the oxidant", "Core levels of the products of the adsorption of O3 on the metals, nitrides and oxides that meet in selective deposition, changing the surface", "Core levels of the products of the adsorption of O3 on α-cristobalite SiO₂(101), changing how the surface is ended"], "slab": "The slab was cut from the bulk crystal, with two sheets of tetrahedra. Its lowest layers are held at the bulk's places, and their cut bonds are capped with H. Its top was annealed with the learned potential PET-MAD-S 1.6, and r²SCAN+rVV10 then chose among several forms. SiMe₃ took the place of H in half of the silanols. Here its cell has 67 O, 36 Si, 48 H and 12 C in all, on 1.63 nm², which makes 0.61 of the added species per nm². The groups are crowded, and this is one of several ways to place them.", "definition": "A binding energy is the energy that takes one electron out of that atom's core shell, with the other electrons relaxed and the nuclei held, as in the main line of an X-ray photoelectron spectrum (XPS). It counts from the clean face's vacuum level, with the substrate's own lines held where they are on the clean face, as spectra are aligned in practice. A measured spectrum counts from the sample's Fermi level, and so lies several eV lower, so it's the distances between the lines here, the substrate's included, that compare with one. A shift is this line less the other, so that a positive one is a higher binding energy. Its initial-state part is the change in the depth of the shell's Kohn–Sham level without a hole, and its final-state part is the rest, which is negative where the hole is better screened. Satellites, multiplets and vibrations are left out.", "method": "Plane-wave PAW DFT in VASP 6.6.1, in r²SCAN, HSE06 and PBEsol, all on that one structure, with a cutoff of 450 eV, real-space projectors, Gaussian smearing of 0.05 eV, the Γ point, and the Coulomb kernel cut off across the vacuum. The PAW files are O, Si_GW, H and C. Each energy is the difference of two self-consistent total energies, with and without the hole (ΔSCF). The hole is spherical and has no spin, and the rest of the core is frozen. The runs have no spin. The electron leaves the slab. Our own classical correction turns the thin slab, with a hole in every cell, into a thick solid with one hole. It treats the hole as a charge in a layered dielectric (after Komsa and Pasquarello, Phys. Rev. Lett. 110, 095505, 2013), whose permittivity is the slab's own answer to a field in r²SCAN. With a hole the bands' fillings are held, with few or no empty bands, so VASP's warnings of too few bands and of their order are expected. The energy is minimised until a step gains under 3 meV, or for at most 16 steps (twice, if those still gain over 30), in PBEsol from the ground state's orbitals, and then in each other functional from the last one's. That aims at the state which grows out of the ground state, though where the hole pulls an empty level down, electrons can drift into it. Charges are Bader's, from critic2, and count the hole's own. They're only a rough guide to a shift, since a hole makes its atom's basin swell, and the border between two atoms of one element moves easily. So a species' gain of Bader electrons overstates what the hole draws from the slab, most of all where its atom is bonded to the surface. A bond here is a distance within about 0.4 Å of the sum of two covalent radii.", "scale": "The calculation gives only differences, so each functional is made to match one measured line of each element, which no shift depends on: O 1s at 539.9 eV in H2O gas (as given by Ozaki et al., 2016); Si 2p3/2 at 107.1 eV in SiH4 gas (our estimate from the 107.3 eV that Ozaki et al., 2016 give for Si 2p, which we take for the doublet's centre); C 1s at 290.84 eV in CH4 gas (as given by Wang and Chong, 2025).", "known_errors": "Our lab check was on OH, water and small molecules on oxides, half of them on TiO₂. r²SCAN missed 14 measured shifts between two lines of one element in one sample by 0.30 eV on average, or 11% of their mean size (HSE06 by 0.31 eV and PBEsol by 0.29 eV), and by 1.1 at most, and had the right sign in 14 of the 14 of 0.2 eV or more. It missed 4 distances between lines of unlike elements by 0.34 eV on average, or 0.16% (HSE06 by 0.26 eV and PBEsol by 0.53 eV), and by 0.5 at most. That met our own marks. It had no case like this one, with such a species on this sort of substrate, so these values' errors may be larger. On the molecules by which we chose the PAW files, r²SCAN's shifts differed on average from those of all-electron PySCF, whose whole core relaxes, by 0.03 eV for O (2%; 8 molecules; 0.05 eV in the final-state part alone), 0.18 eV for Si (7%; 6 molecules; 0.11 eV in the final-state part alone) and 0.05 eV for C (1%; 10 molecules; 0.03 eV in the final-state part alone). In tests on a few insulators and semiconductors, a line moved by 0.03 eV on average and 0.16 at most with the holes twice as far apart, at the same coverage (21 holes, in PBEsol); by 0.03 eV on average and 0.10 at most with a thicker slab (9 holes, in PBEsol); by 0.01 eV on average and 0.08 at most with a finer k-mesh (15 holes, in PBEsol); by 0.03 eV on average and 0.13 at most with a cutoff of 600 eV and exact projectors (9 holes, in r²SCAN). Between our thin slabs of one compound, the distance of the substrate's own lines from each other varies by up to about 0.4 eV (0.7 in SrTiO₃). No shift of a surface species from a free molecule was checked against measurements, and such a one also has the error of the face's vacuum level. The lines are for this coverage, and include the field of the species in the other cells. In three PBEsol tests outside metals, a quarter of the coverage moved a line by 0.14 to 0.37 eV, or 14 to 27% of the species' change to the vacuum level. A line also depends on its structure: bonds 0.02 Å shorter moved one molecule's Hf 4f by 0.22 eV.", "substrate": {"about": "Its own lines are of a hole on one atom near the clean slab's middle, which is only 7 Å under its outermost atoms, moved by their initial-state shifts to the mean of that element's atoms there.", "binding_energy_eV": {"Si 2p3/2": {"r²SCAN": 107.84, "HSE06": 107.87, "PBEsol": 107.58}, "O 1s": {"r²SCAN": 537.27, "HSE06": 537.23, "PBEsol": 537.22}}, "electronic_permittivity_in_the_slab's_middle_in_r²SCAN": 2.2, "change_of_the_vacuum_level_from_the_clean_face's_in_r²SCAN_eV": 0.06}, "lines": [{"line": "O 1s", "atom": "O1", "which_is": "O in O3, bonded to O, and to C of the surface", "atoms_like_it_with_itself": 1, "bond_lengths_ang": {"O": [1.41], "surface C": [1.43]}, "hydrogen_bonds": ["accepted from O, 2.04 Å from the H"], "height_over_the_clean_face's_outermost_heavy_atom_ang": -1.0, "doubt": "Its energy was slow to settle, probably as electrons drifted into a level that the hole pulls down. So every functional's value may include some or all of that transfer, and a measured line may be split, or lie higher. ", "binding_energy_eV": {"r²SCAN": 539.02, "HSE06": 539.1, "PBEsol": 539.05}, "shifts": [{"from": "the substrate's own line", "eV": {"r²SCAN": 1.75, "HSE06": 1.87, "PBEsol": 1.83}, "initial-state_part_in_r²SCAN_eV": 2.04, "final-state_part_in_r²SCAN_eV": -0.29}, {"from": "free O3's O bonded to O", "eV": {"r²SCAN": -2.73, "HSE06": -2.66, "PBEsol": -2.72}, "initial-state_part_in_r²SCAN_eV": -1.18, "final-state_part_in_r²SCAN_eV": -1.55}], "in_r²SCAN": {"bader_charge_without_and_with_the_hole_e": [-0.56, -0.32], "species'_gain_of_bader_electrons_with_the_hole": 0.36, "correction_for_the_hole's_images_already_included_eV": 2.24}}, {"line": "O 1s", "atom": "O2", "which_is": "O in O3, bonded to O, and to Si of the surface", "atoms_like_it_with_itself": 1, "bond_lengths_ang": {"O": [1.47], "surface Si": [1.69]}, "height_over_the_clean_face's_outermost_heavy_atom_ang": -0.2, "doubt": "Its energy was slow to settle, probably as electrons drifted into a level that the hole pulls down. So every functional's value may include some or all of that transfer, and a measured line may be split, or lie higher. ", "binding_energy_eV": {"r²SCAN": 537.68, "HSE06": 537.81, "PBEsol": 537.66}, "shifts": [{"from": "the substrate's own line", "eV": {"r²SCAN": 0.42, "HSE06": 0.58, "PBEsol": 0.43}, "initial-state_part_in_r²SCAN_eV": 1.02, "final-state_part_in_r²SCAN_eV": -0.6}, {"from": "free O3's O bonded to O", "eV": {"r²SCAN": -4.07, "HSE06": -3.94, "PBEsol": -4.12}, "initial-state_part_in_r²SCAN_eV": -2.21, "final-state_part_in_r²SCAN_eV": -1.86}], "in_r²SCAN": {"bader_charge_without_and_with_the_hole_e": [-0.82, -0.47], "species'_gain_of_bader_electrons_with_the_hole": 0.31, "correction_for_the_hole's_images_already_included_eV": 2.24}}, {"line": "O 1s", "atom": "O3", "which_is": "O in O3, bonded to 2 O", "atoms_like_it_with_itself": 1, "bond_lengths_ang": {"O": [1.41, 1.47]}, "height_over_the_clean_face's_outermost_heavy_atom_ang": -0.1, "doubt": "Its energy was slow to settle, probably as electrons drifted into a level that the hole pulls down. So every functional's value may include some or all of that transfer, and a measured line may be split, or lie higher. ", "binding_energy_eV": {"r²SCAN": 539.83, "HSE06": 539.99, "PBEsol": 539.84}, "shifts": [{"from": "the substrate's own line", "eV": {"r²SCAN": 2.57, "HSE06": 2.76, "PBEsol": 2.61}, "initial-state_part_in_r²SCAN_eV": 3.07, "final-state_part_in_r²SCAN_eV": -0.5}, {"from": "free O3's O bonded to 2 O", "eV": {"r²SCAN": -7.46, "HSE06": -7.53, "PBEsol": -7.41}, "initial-state_part_in_r²SCAN_eV": -5.17, "final-state_part_in_r²SCAN_eV": -2.29}], "in_r²SCAN": {"bader_charge_without_and_with_the_hole_e": [-0.06, 0.01], "species'_gain_of_bader_electrons_with_the_hole": 0.41, "correction_for_the_hole's_images_already_included_eV": 2.24}}, {"line": "Si 2p3/2", "atom": "Si4", "which_is": "surface Si bonded to O and 2 C, and to O of the species", "atoms_like_it_with_itself": 1, "bond_lengths_ang": {"O": [1.64], "C": [1.84, 1.85], "species O": [1.69]}, "height_over_the_clean_face's_outermost_heavy_atom_ang": -1.2, "binding_energy_eV": {"r²SCAN": 106.51, "HSE06": 106.56, "PBEsol": 106.38}, "shifts": [{"from": "the substrate's own line", "eV": {"r²SCAN": -1.34, "HSE06": -1.31, "PBEsol": -1.21}, "initial-state_part_in_r²SCAN_eV": -1.14, "final-state_part_in_r²SCAN_eV": -0.2}], "in_r²SCAN": {"bader_charge_without_and_with_the_hole_e": [2.99, 2.54], "correction_for_the_hole's_images_already_included_eV": 2.19}}, {"line": "C 1s", "atom": "C5", "which_is": "surface C bonded to 3 H, and to O of the species", "atoms_like_it_with_itself": 1, "bond_lengths_ang": {"H": [1.09, 1.09, 1.09], "species O": [1.43]}, "height_over_the_clean_face's_outermost_heavy_atom_ang": -0.2, "binding_energy_eV": {"r²SCAN": 291.31, "HSE06": 291.35, "PBEsol": 291.21}, "in_r²SCAN": {"bader_charge_without_and_with_the_hole_e": [0.43, -0.62], "correction_for_the_hole's_images_already_included_eV": 2.26}}], "agreement_of_the_functionals": {"shifts_whose_sign_they_agree_on": 7, "shifts_whose_sign_they_disagree_on": 0, "their_mean_span": "0.14 eV, or 5% of the shifts' mean size"}, "clean_face's_top_atoms'_binding_energies_in_r²SCAN_eV": ["C bonded to 3 H and Si, 0.0 Å deep: 289.00", "Si bonded to O and 3 C, 1.4 Å deep: 105.70", "O bonded to H and Si, 3.3 Å deep: 537.76", "Si bonded to 4 O, 4.9 Å deep: 107.86", "O bonded to 2 Si, 2.7 Å deep: 536.72", "C bonded to 3 H and Si, 0.8 Å deep: 288.84", "C bonded to 3 H and Si, 1.9 Å deep: 288.60", "Si bonded to 4 O, 4.3 Å deep: 107.73"], "structure": {"about": "In Å, with z along the outward normal. The atoms with lines are numbered, and the rest of the species and the slab's nearest atoms follow.", "cell_ang": [[12.857, 0.0, 0.0], [-2.052, 12.692, 0.0], [0.0, 0.0, 23.0]], "atoms": ["O1 0.00 0.00 0.00", "O2 0.96 2.00 0.72", "O3 -0.20 1.11 0.85", "Si4 0.54 3.30 -0.27", "C5 0.79 -0.96 0.71", "H 1.75 -0.52 0.99", "H 0.25 -1.31 1.59", "H 0.95 -1.76 0.00", "O 0.80 2.88 -1.83", "C -1.23 3.72 -0.02", "C 1.75 4.61 0.22", "H 0.52 -0.18 -1.97", "H -1.86 2.85 -0.23", "H 1.68 5.46 -0.47", "H -1.41 4.04 1.01", "H -1.54 4.52 -0.69", "H 1.56 4.98 1.23", "H 2.78 4.24 0.18", "H 3.27 0.96 1.04", "O 1.04 -0.89 -2.36", "H -1.15 -3.04 -0.09", "Si 1.05 3.40 -3.33", "H -0.54 6.40 0.49", "H 4.17 -0.57 1.18", "H 3.89 2.89 -1.35"]}, "run_times": ["the ground state of a slab in VASP, in PBEsol and then r²SCAN and then HSE06, with its answer to a field (163 atoms): 1,320 s on 16 vCPUs (AMD EPYC).", "a core hole of a slab in VASP, in PBEsol and then r²SCAN and then HSE06, 5 runs (163 atoms): 890 to 1,268 s each on 16 vCPUs (AMD EPYC, Intel Xeon)."]}